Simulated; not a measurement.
{"formula": "LaYCo2Ge2C", "space_group": "Cm", "property": "magnetic moments under pressure", "method": {"name": "r²SCAN, from cells of slightly less and more volume with the shape and atoms relaxed, at 0 K", "program": "dft", "known_error": "In our tests of r²SCAN on three strongly magnetic metals, the net moment's fall with pressure was within 12% of the measured one in two of them, but three times too small in YFe₂, and in 29 crystals whose d ln m/d ln V was 1 or more, another meta-GGA found no magnetic order in half, and typically differed by a factor of two in the rest."}, "notes": ["The remaining notes are on the crystal's structure and ground state.", "r²SCAN puts the magnetic metals Cr, Fe and Co too low in energy beside many of their compounds, so one that has been made can seem unstable, most of all where that element is among its competing phases.", "r²SCAN can give a metal moments that are too large, or that the real one lacks, and can choose the wrong order."], "values": {"log_moment_slope_with_log_volume": 2.65, "hydrostatic_bulk_modulus_GPa": 96.8}, "structure": {"cell": {"a": 10.994, "b": 4.021, "c": 7.031, "beta": 129.07}, "sites": [["La", "2a", 0, 0, 0], ["Y", "2a", 0.1159, 0, 0.5907], ["Co", "2a", 0.3739, 0, 0.2235], ["Co", "2a", 0.7489, 0, 0.3805], ["Ge", "2a", 0.3888, 0, 0.5754], ["Ge", "2a", 0.7295, 0, 0.0178], ["C", "2a", 0.5654, 0, 0.3165]], "relaxed_in": "r²SCAN", "starting_structure": "a calculated one from the Open Quantum Materials Database"}, "ground_state": {"method": "r²SCAN", "program": "dft", "energy_above_hull_meV_per_atom": 23, "magnetic_order": "antiferromagnetic"}, "notes_on_the_results": {"notes": ["With 2% less and more volume (steps of 0.02 in ln V), and the shape and atoms relaxed, in the same magnetic order, the pressure changes by +2.04 and −1.84 GPa, which is a bulk modulus of 96.8 GPa. Each 1% of volume changes a by 0.33%, b by 0.18% and c by 0.29%, and the angles too.", "The integral of the spin density's size, which is 0.32 μB per atom, changes by −5.42% when squeezed and by +5.20% when stretched, so d ln m/d ln V is 2.65."]}, "run_times": {"this_property": ["r²SCAN relaxation in a fixed cell, 9 runs (14 atoms, 420 k-points, spin-polarised): from 5.5 min (3 steps) to 11 min (4 steps) on 16 vCPUs (Intel Xeon), summing to 77 min."]}}